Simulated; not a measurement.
{"formula": "MgFeGe2O6", "space_group": "C2/c", "property": "infrared spectrum", "method": {"name": "r²SCAN+U (U = 2.5 eV on Fe), from the harmonic vibrations at Γ and the Born charges, with those charges from Berry phases, and with the electronic permittivity in HSE06", "program": "dft", "known_error": "In our tests of r²SCAN on 200 measured infrared and Raman lines of 41 crystals, half of the frequencies were within 1.6% and nine in ten within 7%, soft ones worst, but no intensity was compared with a measurement; none of those tests was on a magnet."}, "notes": ["In our tests HSE06's electronic permittivity was 5% below the measured one in MnO, and 7 to 25% below PBEsol+U's in four oxides.", "By symmetry, the optical modes are 14Ag + 16Bg, seen in Raman spectra alone; and 13Au + 14Bu, seen in infrared spectra alone.", "Only a few kinds of bond are examined in naming a mode's motion, so it may also stretch others.", "The lines are at their harmonic, transverse frequencies. Stability away from Γ wasn't calculated. Intensities are areas, averaged over directions and for a mole of the formula as it's written. A relative one has the largest as 100, and is null where symmetry forbids the line. Brackets give the direction of the field that is absorbed. Only the main shares of the kinetic energy are given.", "The remaining notes are on the crystal's structure and ground state.", "In our tests on oxides, the gap in r²SCAN with a U missed measured ones by 0.5 eV on average, and was about as often too wide as too narrow.", "r²SCAN+U can choose the wrong magnetic order, or give one to a crystal that really has none."], "caution": "Some of these results are doubtful; see the notes after them.", "values": {"infrared_active_lines": 27, "strongest_line_cm-1": 741, "its_intensity_km_per_mol": 907, "total_intensity_km_per_mol": 5831, "highest_polar_longitudinal_frequency_cm-1": 886, "lines": [{"frequency_cm-1": 110, "symmetry": "Bg", "relative_intensity": null, "raman_active": true, "kinetic_energy": "Ge 59%, O 18%, Fe 18%"}, {"frequency_cm-1": 120, "symmetry": "Ag", "relative_intensity": null, "raman_active": true, "kinetic_energy": "Ge 78%, O 22%"}, {"frequency_cm-1": 150, "symmetry": "Ag", "relative_intensity": null, "raman_active": true, "kinetic_energy": "Ge 41%, Fe 36%, O 23%"}, {"frequency_cm-1": 152, "symmetry": "Bu (⊥ b)", "relative_intensity": 0, "raman_active": false, "kinetic_energy": "Fe 55%, Ge 27%"}, {"frequency_cm-1": 153, "symmetry": "Bg", "relative_intensity": null, "raman_active": true, "kinetic_energy": "Fe 49%, Ge 29%, O 19%"}, {"frequency_cm-1": 167, "symmetry": "Ag", "relative_intensity": null, "raman_active": true, "kinetic_energy": "Ge 48%, O 23%, Mg 19%"}, {"frequency_cm-1": 173, "symmetry": "Bu (⊥ b)", "relative_intensity": 3, "raman_active": false, "kinetic_energy": "Fe 39%, Ge 36%, O 17%"}, {"frequency_cm-1": 181, "symmetry": "Au (∥ b)", "relative_intensity": 1, "raman_active": false, "kinetic_energy": "Ge 46%, Fe 34%, O 19%"}, {"frequency_cm-1": 190, "symmetry": "Bg", "relative_intensity": null, "raman_active": true, "kinetic_energy": "O 52%, Fe 25%, Mg 17%"}, {"frequency_cm-1": 203, "symmetry": "Bg", "relative_intensity": null, "raman_active": true, "kinetic_energy": "Fe 48%, O 20%, Ge 16%"}, {"frequency_cm-1": 205, "symmetry": "Bg", "relative_intensity": null, "raman_active": true, "kinetic_energy": "Ge 34%, O 33%, Mg 29%"}, {"frequency_cm-1": 208, "symmetry": "Bu (⊥ b)", "relative_intensity": 11, "raman_active": false, "kinetic_energy": "O 75%"}, {"frequency_cm-1": 239, "symmetry": "Bu (⊥ b)", "relative_intensity": 32, "raman_active": false, "kinetic_energy": "O 59%, Ge 22%, Fe 15%"}, {"frequency_cm-1": 244, "symmetry": "Au (∥ b)", "relative_intensity": 13, "raman_active": false, "kinetic_energy": "Ge 34%, O 29%, Mg 26%"}, {"frequency_cm-1": 255, "symmetry": "Ag", "relative_intensity": null, "raman_active": true, "kinetic_energy": "O 57%, Fe 30%"}, {"frequency_cm-1": 259, "symmetry": "Bg", "relative_intensity": null, "raman_active": true, "kinetic_energy": "Ge 54%, O 25%"}, {"frequency_cm-1": 261, "symmetry": "Au (∥ b)", "relative_intensity": 0, "raman_active": false, "kinetic_energy": "O 65%, Ge 27%"}, {"frequency_cm-1": 278, "symmetry": "Au (∥ b)", "relative_intensity": 0, "raman_active": false, "kinetic_energy": "Ge 48%, O 48%"}, {"frequency_cm-1": 282, "symmetry": "Bg", "relative_intensity": null, "raman_active": true, "kinetic_energy": "O 70%, Fe 23%"}, {"frequency_cm-1": 283, "symmetry": "Bu (⊥ b)", "relative_intensity": 6, "raman_active": false, "kinetic_energy": "O 47%, Mg 30%, Ge 16%"}, {"frequency_cm-1": 283, "symmetry": "Ag", "relative_intensity": null, "raman_active": true, "kinetic_energy": "Mg 40%, O 37%"}, {"frequency_cm-1": 296, "symmetry": "Bu (⊥ b)", "relative_intensity": 23, "raman_active": false, "kinetic_energy": "O 54%, Mg 40%"}, {"frequency_cm-1": 298, "symmetry": "Ag", "relative_intensity": null, "raman_active": true, "kinetic_energy": "Ge 35%, O 33%, Mg 24%"}, {"frequency_cm-1": 301, "symmetry": "Au (∥ b)", "relative_intensity": 0, "raman_active": false, "kinetic_energy": "Mg 47%, O 26%, Fe 16%"}, {"frequency_cm-1": 312, "symmetry": "Bg", "relative_intensity": null, "raman_active": true, "kinetic_energy": "O 44%, Mg 42%"}, {"frequency_cm-1": 314, "symmetry": "Bu (⊥ b)", "relative_intensity": 10, "raman_active": false, "kinetic_energy": "O 55%, Mg 20%, Fe 18%"}, {"frequency_cm-1": 326, "symmetry": "Au (∥ b)", "relative_intensity": 0, "raman_active": false, "kinetic_energy": "O 75%"}, {"frequency_cm-1": 332, "symmetry": "Ag", "relative_intensity": null, "raman_active": true, "kinetic_energy": "O 99%"}, {"frequency_cm-1": 354, "symmetry": "Bu (⊥ b)", "relative_intensity": 19, "raman_active": false, "kinetic_energy": "O 40%, Mg 23%, Ge 21%"}, {"frequency_cm-1": 363, "symmetry": "Bg", "relative_intensity": null, "raman_active": true, "kinetic_energy": "O 57%, Mg 23%"}, {"frequency_cm-1": 380, "symmetry": "Au (∥ b)", "relative_intensity": 98, "raman_active": false, "kinetic_energy": "O 81%"}, {"frequency_cm-1": 382, "symmetry": "Bu (⊥ b)", "relative_intensity": 65, "raman_active": false, "kinetic_energy": "O 80%"}, {"frequency_cm-1": 390, "symmetry": "Ag", "relative_intensity": null, "raman_active": true, "kinetic_energy": "O 83%"}, {"frequency_cm-1": 395, "symmetry": "Bg", "relative_intensity": null, "raman_active": true, "kinetic_energy": "O 91%"}, {"frequency_cm-1": 405, "symmetry": "Ag", "relative_intensity": null, "raman_active": true, "kinetic_energy": "O 88%"}, {"frequency_cm-1": 413, "symmetry": "Au (∥ b)", "relative_intensity": 2, "raman_active": false, "kinetic_energy": "O 72%, Ge 24%"}, {"frequency_cm-1": 444, "symmetry": "Bg", "relative_intensity": null, "raman_active": true, "kinetic_energy": "O 49%, Mg 27%, Ge 23%"}, {"frequency_cm-1": 452, "symmetry": "Au (∥ b)", "relative_intensity": 4, "raman_active": false, "kinetic_energy": "O 98%"}, {"frequency_cm-1": 453, "symmetry": "Bu (⊥ b)", "relative_intensity": 32, "raman_active": false, "kinetic_energy": "O 54%, Mg 36%"}, {"frequency_cm-1": 458, "symmetry": "Ag", "relative_intensity": null, "raman_active": true, "kinetic_energy": "O 88%"}, {"frequency_cm-1": 462, "symmetry": "Bg", "relative_intensity": null, "raman_active": true, "kinetic_energy": "O 75%, Mg 20%"}, {"frequency_cm-1": 538, "symmetry": "Bu (⊥ b)", "relative_intensity": 48, "raman_active": false, "kinetic_energy": "O 81%, Ge 18%", "motion": "stretches Ge–O"}, {"frequency_cm-1": 566, "symmetry": "Ag", "relative_intensity": null, "raman_active": true, "kinetic_energy": "O 84%"}, {"frequency_cm-1": 581, "symmetry": "Bg", "relative_intensity": null, "raman_active": true, "kinetic_energy": "O 80%, Ge 19%", "motion": "stretches Ge–O"}, {"frequency_cm-1": 593, "symmetry": "Au (∥ b)", "relative_intensity": 11, "raman_active": false, "kinetic_energy": "O 86%", "motion": "stretches Ge–O"}, {"frequency_cm-1": 683, "symmetry": "Ag", "relative_intensity": null, "raman_active": true, "kinetic_energy": "O 92%", "motion": "stretches Ge–O"}, {"frequency_cm-1": 683, "symmetry": "Bu (⊥ b)", "relative_intensity": 59, "raman_active": false, "kinetic_energy": "O 92%", "motion": "stretches Ge–O"}, {"frequency_cm-1": 699, "symmetry": "Bg", "relative_intensity": null, "raman_active": true, "kinetic_energy": "O 86%", "motion": "stretches Ge–O"}, {"frequency_cm-1": 717, "symmetry": "Au (∥ b)", "relative_intensity": 37, "raman_active": false, "kinetic_energy": "O 89%", "motion": "stretches Ge–O"}, {"frequency_cm-1": 741, "symmetry": "Bu (⊥ b)", "relative_intensity": 100, "raman_active": false, "kinetic_energy": "O 84%, Ge 15%", "motion": "stretches Ge–O"}, {"frequency_cm-1": 765, "symmetry": "Bg", "relative_intensity": null, "raman_active": true, "kinetic_energy": "O 92%", "motion": "stretches Ge–O"}, {"frequency_cm-1": 776, "symmetry": "Au (∥ b)", "relative_intensity": 3, "raman_active": false, "kinetic_energy": "O 97%", "motion": "stretches Ge–O"}, {"frequency_cm-1": 786, "symmetry": "Ag", "relative_intensity": null, "raman_active": true, "kinetic_energy": "O 81%, Ge 19%", "motion": "stretches Ge–O"}, {"frequency_cm-1": 821, "symmetry": "Bg", "relative_intensity": null, "raman_active": true, "kinetic_energy": "O 88%", "motion": "stretches Ge–O"}, {"frequency_cm-1": 830, "symmetry": "Bu (⊥ b)", "relative_intensity": 28, "raman_active": false, "kinetic_energy": "O 87%", "motion": "stretches Ge–O"}, {"frequency_cm-1": 834, "symmetry": "Ag", "relative_intensity": null, "raman_active": true, "kinetic_energy": "O 91%", "motion": "stretches Ge–O"}, {"frequency_cm-1": 840, "symmetry": "Au (∥ b)", "relative_intensity": 36, "raman_active": false, "kinetic_energy": "O 84%, Ge 16%", "motion": "stretches Ge–O"}]}, "structure": {"cell": {"a": 9.671, "b": 9.041, "c": 5.174, "beta": 99.8}, "sites": [["Mg", "4e", 0, 0.2294, 0.25], ["Fe", "4e", 0, 0.5913, 0.25], ["Ge", "8f", 0.198, 0.0941, 0.7886], ["O", "8f", 0.1147, 0.2391, 0.6151], ["O", "8f", 0.1194, 0.405, 0.141], ["O", "8f", 0.1395, 0.0696, 0.0997]], "relaxed_in": "r²SCAN+U (U = 2.5 eV on Fe)", "starting_structure": "a calculated one from the Materials Project"}, "ground_state": {"method": "r²SCAN+U", "program": "dft", "energy_above_hull_meV_per_atom": 9, "magnetic_order": "antiferromagnetic"}, "notes_on_the_results": {"notes": ["The second strongest line, at 380 cm⁻¹, is 98% as strong as the strongest, so a small error could make them change places.", "The Born charges, as means over directions and each element's atoms, are 2.23 for Mg, 2.37 for Fe, 3.28 for Ge and −1.86 for O. A line's dipole needn't follow from the mean Born charges, since their principal values run from −2.74 to −1.25 for O."]}, "run_times": {"this_property": ["r²SCAN+U finite-difference Γ-point phonons with their ground state (40 atoms, 54 k-points, spin-polarised): 18 min on 16 vCPUs (AMD EPYC).", "r²SCAN+U single point with Berry-phase polarisation, 31 runs (40 atoms, 112 k-points, spin-polarised): 50 s to 6.0 min each on 16 vCPUs, summing to 1.8 h.", "HSE06 single point (40 atoms, 20 k-points, spin-polarised): 17 min on 16 vCPUs (Intel Xeon).", "HSE06 DFPT permittivity and Born charges with their ground state (40 atoms, 20 k-points, further k-points of its own for the field's response, spin-polarised): 41 min on 32 vCPUs (Intel Xeon).", "Together these used 60 vCPU-hours."]}}